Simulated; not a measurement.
{"formula": "Mg8PdAg2", "space_group": "C2/m", "property": "electric field gradients and quadrupole couplings", "method": {"name": "r²SCAN", "program": "our DFT code", "known_error": "In our tests on 74 crystals, 83 quadrupole couplings of various elements lay typically 10% from the measured ones, and within 25% four times in five, though small ones can be far off."}, "notes": ["The gradients are for atoms at rest. Vzz is the tensor's principal value of largest size. A coupling is the size of eQVzz/h, for the isotope's tabulated quadrupole moment Q (Stone, IAEA, INDC(NDS)-0833, 2021). A site's number counts its element's sites in the structure's order.", "The gradient at Pd is what is left of large parts that cancel. In our repeats of gradients over 0.3 × 10²¹ V/m² that passed our other checks, our DFT code's and VASP's sizes differed by over a quarter at 3 of 36 sites of Pd and 12 of 55 of Pt."], "caution": "Some of these results are doubtful; see the notes after them.", "values": {"sites": {"Mg1": {"Vzz_1e21_V_per_m2": 1.93, "asymmetry": 0.38, "Vzz_axis": "at 84° to its shortest bond (to Pd)", "isotope": "25Mg", "quadrupole_coupling_size_MHz": 9.31, "highest_NQR_line_MHz": 2.72}, "Mg2": {"Vzz_1e21_V_per_m2": -0.7, "asymmetry": 0.1, "Vzz_axis": "along its bonds to Mg and Pd", "isotope": "25Mg", "quadrupole_coupling_size_MHz": 3.35, "highest_NQR_line_MHz": 1.0}, "Mg3": {"Vzz_1e21_V_per_m2": -0.39, "asymmetry": 0.69, "Vzz_axis": "towards a neighbouring Mg", "isotope": "25Mg", "quadrupole_coupling_size_MHz": 1.88, "highest_NQR_line_MHz": 0.525}, "Mg4": {"Vzz_1e21_V_per_m2": 0.77, "asymmetry": 0.77, "Vzz_axis": "at 82° to its shortest bond (to Ag)", "isotope": "25Mg", "quadrupole_coupling_size_MHz": 3.71, "highest_NQR_line_MHz": 1.02}, "Pd": {"Vzz_1e21_V_per_m2": 1.7, "asymmetry": 0.93, "isotope": "105Pd", "quadrupole_coupling_size_MHz": 27.1, "highest_NQR_line_MHz": 7.25}, "Ag": {"Vzz_1e21_V_per_m2": 3.02, "asymmetry": 0.4}}}, "structure": {"cell": {"a": 15.145, "b": 4.661, "c": 6.645, "beta": 112.7}, "sites": [["Mg", "4i", 0.1078, 0, 0.4299], ["Mg", "4i", 0.1617, 0, 0.9246], ["Mg", "4i", 0.3195, 0, 0.7588], ["Mg", "4i", 0.4796, 0, 0.2271], ["Pd", "2a", 0, 0, 0], ["Ag", "4i", 0.3152, 0, 0.3291]], "relaxed_in": "r²SCAN", "starting_structure": "a calculated one from the Alexandria database"}, "ground_state": {"method": "r²SCAN", "program": "our DFT code", "energy_above_hull_meV_per_atom": 32, "magnetic_order": "none"}, "notes_on_the_results": {"notes": ["At Mg2, a coarser mesh of k-points changes the gradient by 7%.", "At Mg3, a coarser mesh of k-points changes the gradient by 13%.", "At Pd and Ag, a coarser mesh of k-points may change the gradient by up to a quarter, or by 0.04 × 10²¹ V/m² where it is small.", "Where the asymmetry is near 1, Vzz's sign and axis say little."]}, "run_times": {"this_property": ["Our DFT code, r²SCAN single point with electric field gradients, 2 runs (11 atoms): 13 s (432 k-points) and 18 s (960 k-points) on 16 vCPUs (AMD EPYC)."]}}